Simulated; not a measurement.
{"formula": "La3PdGa5O14", "space_group": "P321", "property": "piezoelectric response", "method": {"name": "r²SCAN, from the Berry phases and stresses of strained cells, the Born charges and the vibrations at Γ, at 0 K", "program": "dft", "known_error": "In our tests of r²SCAN on three crystals like wurtzite, d₃₃ was 2 to 20% from the measured one, and a soft crystal's coefficients, or those whose electrons' and atoms' parts largely cancel, can be much further off."}, "notes": ["The remaining notes are on the crystal's structure and ground state.", "In our tests on compounds of Rh, Ir, Pd, Pt or Au with oxygen or a halogen, the gap in r²SCAN was typically 30 to 50% narrower than HSE06's, which may itself be too wide."], "caution": "Some of these results are doubtful; see the notes after them.", "structure": {"cell": {"a": 8.23, "c": 5.162}, "sites": [["La", "3e", 0.4221, 0, 0], ["Pd", "1a", 0, 0, 0], ["Ga", "2d", "1/3", "2/3", 0.4696], ["Ga", "3f", 0.7586, 0, 0.5], ["O", "2d", "1/3", "2/3", 0.8193], ["O", "6g", 0.0814, 0.2206, 0.7615], ["O", "6g", 0.1475, 0.6905, 0.305]], "relaxed_in": "r²SCAN", "starting_structure": "a guess, made by putting other elements into another crystal's structure, and relaxing or resizing it with learned potentials"}, "values": {"largest_longitudinal_e_C_per_m2": null, "largest_longitudinal_d_pC_per_N": null, "largest_shear_d_pC_per_N": null, "size_of_hydrostatic_d_pC_per_N": null, "largest_longitudinal_g_mV_m_per_N": null, "largest_thickness_coupling_k2_percent": null, "largest_shear_thickness_coupling_k2_percent": null, "largest_clamped_film_e31f_C_per_m2": null, "largest_harvesting_figure_GPa": null, "e_C_per_m2": null, "d_pC_per_N": null}, "ground_state": {"method": "r²SCAN", "program": "dft", "energy_above_hull_meV_per_atom": 0, "magnetic_order": "none"}, "notes_on_the_results": {"notes": ["No reliable coefficients were found. The lowest vibration at Γ has a frequency of 5i cm⁻¹, which is within its error of zero, so the calculation can't tell whether the crystal would distort. That vibration's kinetic energy is 66% O and 26% La."]}, "run_times": {"this_property": ["r²SCAN DFPT Γ-point phonons, permittivity and Born charges with their ground state (23 atoms, 72 k-points, further k-points of its own for the field's response): 82 s on 16 vCPUs (AMD EPYC)."]}}